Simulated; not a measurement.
{"formula": "Th2CoAu", "space_group": "P2_1/m", "property": "Mössbauer parameters", "of": {"nucleus": "197Au"}, "method": {"name": "r²SCAN", "program": "dft", "known_error": "Those of linear gold(I) were 11 to 38% too small, and those of square-planar gold(III) up to 1.9 mm/s off, most of all where the measured one is near zero."}, "notes": ["Spin–orbit coupling is left out, which can move the gradients at and beside Th and Au. In our tests it moved some heavy elements' by next to nothing, and Bi's in Bi₂Se₃ by over half.", "The line was fitted to shifts from −1.47 to +2.45 mm/s, so one outside that range may be further off."], "values": {"sites": {"Au": {"isomer_shift_mm_per_s": null, "quadrupole_splitting_mm_per_s": -1.45, "Vzz_1e21_V_per_m2": -13.3, "asymmetry": 0.42, "Vzz_axis": "towards a neighbouring Th"}}}, "structure": {"cell": {"a": 5.913, "b": 4.241, "c": 8.103, "beta": 110.67}, "sites": [["Th", "2e", 0.2155, 0.25, 0.1601], ["Th", "2e", 0.249, 0.25, 0.7234], ["Co", "2e", 0.6908, 0.25, 0.039], ["Au", "2e", 0.688, 0.25, 0.5389]], "relaxed_in": "r²SCAN", "starting_structure": "a guess, made by putting other elements into another crystal's structure, and relaxing or resizing it with learned potentials"}, "ground_state": {"method": "r²SCAN", "program": "dft", "energy_above_hull_meV_per_atom": 0, "magnetic_order": "none"}, "notes_on_the_results": {"notes": ["The parameters are for atoms at rest. Velocities are for the γ ray of 77.3 keV. The splitting has the sign of eQVzz, for the ground level's tabulated quadrupole moment Q of +547 mb (Stone, IAEA, INDC(NDS)-0833, 2021).", "At Au the isomer shift comes out as +7.28 mm/s.", "By Löwdin's projections in the DFT code, Au's d orbitals hold 9.51 electrons, and dxy + dx²−y² − (dxz + dyz)/2 − dz² is 0.00, with z along the axis of Vzz. These counts move charge from anions to cations, so they compare only between sites with like neighbours, and to about 0.03 electron. A positive imbalance makes Vzz more positive, but uneven p orbitals, which aren't counted, often outweigh it.", "The isomer shift is against a source in Pt, from the density at the nucleus by a straight line that is fitted to the measured shifts of 12 sites. It misses those by nearly a fifth of their range, so the shift isn't given as a value."]}, "run_times": {"this_property": ["r²SCAN single point with electric field gradients (8 atoms, 2,112 k-points): 72 s on 16 vCPUs (Intel Xeon).", "r²SCAN single point with electric field gradients on a coarser k-mesh as a check (8 atoms, 972 k-points): 2.9 min on 4 vCPUs (Intel Xeon).", "r²SCAN single point (8 atoms, 540 k-points): 25 s on 16 vCPUs (Intel Xeon).", "Together these used 38 vCPU-minutes."]}}